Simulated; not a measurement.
{"formula": "KRu2P2", "space_group": "I4/mmm", "property": "relaxed structure and formation energy", "method": {"name": "r²SCAN", "program": "dft", "known_error": "On compounds other than oxides and halides in our tests, it missed measured formation enthalpies by 0.06 eV per atom and volumes by 1.6% on average. Its competing phases and elements may have used any of our builds. Put on one zero, their energies agreed within 0.13 meV per atom in nine of ten, but about one magnetic run in fifty ended in another state."}, "notes": ["A learned potential took the relaxation's first steps, and DFT finished it. No distortion of lower symmetry was looked for, except any that an order of spins or orbitals brings, so the crystal may be unstable against one.", "The hull is built from a list of measured and predicted phases of these elements, in the same method. Most of those were relaxed by a learned potential and then loosely by DFT, which in a few left the potential's cell as it was.", "In our tests the cohesive energies of 22 transition metals missed by 0.4 eV per atom on average, and a compound carries its elements' errors in proportion.", "The states at the Fermi level are averaged over about 0.1 eV.", "The formation energy is relative to bcc K, hcp Ru and black P (measured enthalpies usually start from red P or else from white P, which lies higher).", "Our list of phases has no other structure of this formula, so none was compared.", "The relaxed crystal is itself among the listed phases, one from the Materials Project."], "structure": {"cell": {"a": 4.02, "c": 12.522}, "sites": [["K", "2a", 0, 0, 0], ["Ru", "4d", 0, 0.5, 0.25], ["P", "4e", 0, 0, 0.3388]], "relaxed_in": "r²SCAN", "before_relaxation": {"source": "a calculated one from the Materials Project", "space_group": "I4/mmm", "cell": {"a": 4.023, "c": 12.494}, "sites": [["K", "2a", 0, 0, 0], ["Ru", "4d", 0, 0.5, 0.25], ["P", "4e", 0, 0, 0.3387]]}}, "values": {"formation_energy_eV_per_atom": -0.738, "energy_above_hull_meV_per_atom": 0, "cohesive_energy_eV_per_atom": 4.78, "band_gap_eV": 0.0, "states_at_fermi_level_per_eV_per_atom": 0.43, "unenhanced_sommerfeld_coefficient_mJ_per_K2_per_mol_of_atoms": 1.02, "density_g_per_cm3": 4.98, "volume_Å3_per_atom": 20.24, "magnetic_order": "none", "dimensions_of_bonding": 3, "is_polar": false, "nearest_neighbours_Å": {"Ru–P": 2.3, "K–P": 3.49}, "neighbours": {"K": "8 P at 3.49 Å [KP₈ cube]", "Ru": "4 P at 2.30 Å and 4 Ru at 2.84 Å [RuP₄ tetrahedron, angles 104 to 122°]", "P": "4 Ru at 2.30 Å and 4 K at 3.49 Å"}, "shortest_distances_of_other_pairs_Å": {"K–Ru": 3.72}, "lowest_mixture_of_other_formulas": [{"formula": "KRuP", "space_group": "P4/nmm", "share_of_atoms": 0.6, "formation_energy_eV_per_atom": -0.673, "structure_is_from": "OQMD"}, {"formula": "RuP", "space_group": "Pnma", "share_of_atoms": 0.4, "formation_energy_eV_per_atom": -0.631, "structure_is_from": "the Materials Project"}], "energy_above_that_mixture_meV_per_atom": -82}, "notes_on_the_results": {"notes": ["Through its 4 P, Ru shares edges with 4 Ru, and corners with 4 Ru (Ru–P–Ru 122°). That count leaves out K.", "No lower state came from starting with parallel spins."]}, "run_times": {"relaxation_and_ground_state": ["r²SCAN single point, 5 runs (5 atoms): from 5 s (288 k-points, light settings) to 10 s (288 k-points, spin-polarised, light settings) on 4 vCPUs (Intel Xeon), summing to 41 s.", "r²SCAN relaxation (5 atoms, 400 k-points, 4 steps): 9 s on 4 vCPUs (Intel Xeon).", "r²SCAN single point with band energies (5 atoms, 512 k-points, bands at 187 k-points): 20 s on 4 vCPUs (Intel Xeon).", "Together these used 4.7 vCPU-minutes."]}}